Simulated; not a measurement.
{"film": "amorphous In–Ga–Zn oxide (In:Ga:Zn = 2:1:1)", "defect": "one H in an oxygen vacancy", "method": "Plane-wave PAW DFT in VASP 6.6.1, with the potentials In_d, Ga_d_GW, Zn, O and H, at 450 eV, in a periodic amorphous cell of about 72 metal atoms, made self-consistent at the one k-point (¼, ¼, ¼). Each run begins with a rough one in PBEsol, which in a charged cell gives a BRMIX warning, as it starts from neutral atoms. Every run is a single point at a structure that r²SCAN relaxed in our DFT code, in a cell that a learned potential had quenched. A defect's structure is a minimum from a search about one site. It needn't be the lowest there, nor its charge the stable one. The cell has one defect for about 100 O, and a uniform background cancels any charge. Its O are matched to the perfect film's by the least movement, which also names any vacant site, and a distance from the defect is from the nearest of that site and its H. r²SCAN and LAK are meta-GGAs, and HSE06 is a screened hybrid. A shift is a core electron's binding energy, as XPS sees it, less its element's mean in the perfect cell. An initial-state shift has no hole, and is that of the depth of r²SCAN's 1s level, for the metals too. A shift with the hole comes from the cost in total energy of taking an electron from one atom's O 1s, In 3d, Ga 2p or Zn 2p shell and out of the cell, while the valence electrons relax, without spin, and the atoms and the other core electrons are held. That cost less the 1s level's depth is set against its mean over eight O, or two atoms of that metal, drawn at random from the perfect cell, and the difference is added to the initial-state shift. A defect's cell is aligned with the perfect one on the levels of the half of the atoms that lie furthest from the defect. The atoms described are any hydroxyl's O, the nearest metal to any H on metal and, where electrons are trapped, the nearby metal or pair of metals whose spheres gain most s electrons in r²SCAN. Beside an H, those must also match the metals that hold the electrons in our DFT code. If that leaves no O or no metal, the most changed one is added, which is that within 4 Å whose 1s level the defect moves most, up or down. In, Ga and Zn count as bonded to O within 2.65, 2.35 and 2.5 Å, and to H within 2.45, 2.2 and 2.25, and H to O within 1.3.", "film's_making": "The film is modelled by 8 cubic, periodic and stoichiometric cells of 171 atoms, with no surface and no hydrogen of their own. A learned potential cooled each from a melt, at 10 K/ps from 1,900 to 700 K, at no pressure. r²SCAN relaxed the cells to zero pressure, though a cube keeps a shear stress of about 1 GPa, and aged them: it put a vacancy (neutral, and +2) or a proton at each O, or a hydride beside each metal atom, relaxed, undid that and relaxed again, and kept any form that was over 0.04 eV lower with no O–O or metal–metal bond. A wider search can still find lower ones. A sputtered or ALD film isn't made so, and its structure may differ.", "known_errors": "An initial-state shift can have the wrong sign beside a defect: in our first 450 or so defects, r²SCAN's hole added 0.4 to 1.0 eV at a hydroxyl, and took 0.3 to 1.0 eV from a metal with trapped electrons, 0.2 ± 0.1 from a hydride's metal and 0.1 ± 0.2 from an O beside a vacancy. Beside a charged defect that was alone, with no free carriers, the shifts would be roughly 0.2 eV higher for each positive charge and lower for each negative one, which can be 100% of them, and that isn't added. The few drawn atoms leave the zero of the shifts with a hole unsure by about 0.04 eV, or 8% of a shift of 0.5 eV. In five defects' cells, a cutoff of 600 eV or four k-points moved r²SCAN's shifts by at most 0.01 eV, or 2% of their mean size. Between gases, such shifts were within about 5% of those of PySCF with all electrons, though each metal had only two or three gases. No larger cell was tried, and no second code has repeated a film.", "lab_check": "Against hydroxyls' measured O 1s shifts in eight crystalline hydroxides and oxyhydroxides, r²SCAN's were 14% (0.16 eV) off on average, mostly too small, which passes our bar of 25%. LAK's and HSE06's were 12% off. In amorphous InGaZnO₄, ZnGa₂O₄ and ZnAl₂O₄, seven separations of O 1s from a metal's line, less the same in that metal's own oxide, were 92% (0.23 eV) off in r²SCAN, which misses that bar, though the sources themselves scatter by 0.1 to 0.3 eV. The shifts of metal–metal bonds in GaSe and InSe had the right sign and were 33% too small, but are too few for a test. No shift at a vacancy or a hydride was checked.", "series": "XPS shifts: single H atoms in oxygen vacancies in amorphous In–Ga–Zn oxide (In:Ga:Zn = 2:1:1)", "cell": {"name": "cell 4, site 132", "atoms_with_no_defect": "In36 Ga18 Zn18 O99", "side_Å": 13.0, "film's_density_g/cm³": 6.1}, "charge": "−1", "hydrogen_is": "H on metal", "metals_about_the_vacant_site_in_the_perfect_film": "InGaZn2", "atoms_within_4_Å_of_the_defect_or_described_below,_by_their_numbers_in_this_cell,_xyz_in_Å": "the vacant site: -0.34 -0.27 -0.42; H 170: 0.00 0.00 0.00; Zn 57: -0.86 0.82 1.14; In 10: 1.18 -0.34 -1.35; Zn 67: -1.87 0.84 -1.71; O 168: -0.16 -2.16 -1.87; O 165: -0.17 0.81 -2.65; O 120: -2.56 0.93 0.07; O 163: 0.13 -2.37 1.06; Ga 38: -0.94 -2.88 -0.36; O 78: 0.40 2.12 1.88; O 134: 2.09 1.70 -1.17; O 93: -2.63 -1.02 -2.13; O 135: -2.50 -2.15 0.54; O 157: 2.91 -0.92 -0.01; O 143: -1.43 -0.10 2.82; In 2: 2.18 -2.22 1.49; O 132: 1.91 -0.58 2.84; Ga 44: -1.48 -2.13 -3.16; Zn 59: 0.76 2.43 -2.42; In 30: -3.94 -0.75 -0.11; O 116: 2.46 -1.40 -2.54; In 25: 1.90 3.13 0.47; Zn 66: 1.90 1.31 2.88; Ga 43: -2.57 -1.76 2.38; O 169: 3.20 1.80 1.45; O 125: -1.77 3.41 1.00; In 26: 0.22 -1.28 3.76", "about_this_form": ["A wider search in r²SCAN has since found a lower form at this site and charge.", "In r²SCAN this form's highest filled level lies over the conduction edge or within 0.3 eV of it, so in a larger cell the band may take its electrons.", "Its H is bonded as at charge +1, and metals nearby trap the two further electrons. Except in Ga-rich films with no In, such forms nearly always lie over their site's form at +1 in HSE06, even with the Fermi level at the conduction edge."], "atoms": [{"line": "O 1s of atom 168", "is": "the most changed O within 4 Å", "neighbours_(and_how_many_O_each_metal_has)": "Ga at 1.84 Å (3 O), Ga at 1.85 Å (4 O), In at 2.32 Å (5 O)", "from_the_defect_Å": 2.38, "in_the_perfect_film": "Ga at 1.87 Å (4 O), Ga at 1.89 Å (4 O), Zn at 2.05 Å (4 O)", "moved_from_there_Å": 1.28, "initial-state_shift_in_r²SCAN_eV": -0.12, "of_which_the_change_from_the_perfect_film_eV": -0.7, "shift_with_the_hole_eV": {"r²SCAN": -0.14, "LAK": -0.15, "HSE06": -0.16}}, {"line": "Zn 2p of atom 57", "is": "the nearest metal to an H on metal", "neighbours": "O at 1.95, 2.00 and 2.01 Å; H at 1.65 Å; nearest metal Zn at 3.02 Å", "from_the_defect_Å": 1.65, "in_the_perfect_film": "O at 1.95, 2.00, 2.03 and 2.03 Å; nearest metal Zn at 2.90 Å", "moved_from_there_Å": 0.12, "initial-state_shift_in_r²SCAN_eV": 0.57, "of_which_the_change_from_the_perfect_film_eV": 0.51, "shift_with_the_hole_eV": {"r²SCAN": 0.27, "LAK": 0.29, "HSE06": 0.29}}, {"line": "Ga 2p of atom 38", "is": "a metal with a share of the trapped electrons", "neighbours": "O at 1.84, 1.86 and 1.94 Å; nearest metal Ga at 2.47 Å", "from_the_defect_Å": 2.68, "in_the_perfect_film": "O at 1.82, 1.83, 1.87 and 1.87 Å; nearest metal Ga at 2.98 Å", "moved_from_there_Å": 0.84, "s_electrons_gained_in_r²SCAN": 0.11, "initial-state_shift_in_r²SCAN_eV": -0.24, "of_which_the_change_from_the_perfect_film_eV": -0.17, "shift_with_the_hole_eV": {"r²SCAN": -0.75, "LAK": -0.83, "HSE06": -0.81}}], "other_atoms_within_4_Å": {"columns": "the atom (and its neighbours), its distance from the defect in Å, its initial-state shift in r²SCAN, and the change in that from the perfect film, in eV", "rows": ["In 10 (5 O and 1 H, was 5 O) 1.78 0.10 0.08", "Zn 67 (4 O, was 5 O) 2.29 0.26 0.55", "O 165 (In2Zn2) 2.49 0.34 0.25", "O 120 (In2Zn2) 2.57 0.30 0.43", "O 163 (In2Ga) 2.60 -0.54 -0.05", "O 78 (In2Zn2) 2.86 -0.13 0.06", "O 134 (In3Zn) 2.94 -0.17 -0.25", "O 93 (In2GaZn, was InGaZn) 2.95 -0.03 0.10", "O 135 (In2Ga2, was InGa2) 3.02 -0.13 -0.05", "O 157 (In3Ga) 3.05 -0.07 -0.30", "O 143 (In2GaZn) 3.17 0.43 0.06", "In 2 (6 O) 3.45 -0.88 -0.14", "O 132 (In2Zn) 3.47 -0.63 -0.15", "Ga 44 (4 O) 3.50 -0.07 0.03", "Zn 59 (4 O) 3.51 -0.01 -0.02", "In 30 (6 O, was 5 O) 3.65 0.31 0.07", "O 116 (InGa2) 3.68 -0.29 -0.39", "In 25 (6 O) 3.69 0.22 0.01", "Zn 66 (4 O) 3.69 -0.41 0.06", "Ga 43 (5 O) 3.88 -0.03 0.06", "O 169 (In2GaZn) 3.95 0.12 -0.01", "O 125 (In3) 3.97 -0.30 0.04", "In 26 (5 O) 3.97 0.04 -0.06"]}, "initial-state_shifts_in_r²SCAN_of_the_cell's_98_O": {"mean_change_from_the_perfect_film_of_the_14_within_4_Å_eV": -0.07, "greatest_eV": {"here": 0.87, "at_the_same_sites_in_the_perfect_film": 0.82}, "number_over_+0.8_eV": {"here": 1, "at_the_same_sites_in_the_perfect_film": 1}}, "rough_addition_to_the_shifts_beside_the_defect_if_it_were_alone,_with_no_background_or_free_carriers,_as_a_point_charge_in_the_film's_calculated_static_permittivity_eV": -0.19, "mean_seconds_for_one_hole_on_16_vCPUs,_with_the_last_two_starting_from_r²SCAN's_orbitals": {"the start in PBEsol": 230, "r²SCAN": 366, "LAK": 461, "HSE06": 2625}, "run_times": ["r²SCAN ground state, with core levels and field gradients, in VASP, 2 runs (171 atoms): 727 to 772 s each on 16 vCPUs (AMD EPYC).", "single points with a core hole in r²SCAN, then LAK, then HSE06, in VASP, 3 runs (171 atoms): 2,866 to 4,338 s each on 16 vCPUs (AMD EPYC, Intel Xeon).", "LAK ground state, with core levels and field gradients, in VASP (171 atoms): 613 s on 16 vCPUs (AMD EPYC).", "HSE06 ground state, with core levels and field gradients, in VASP (171 atoms): 3,718 s on 16 vCPUs (AMD EPYC)."]}